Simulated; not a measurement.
{"step": "NH3* + F* → NH2* + HF*", "face": "ε-TaN(10-11)", "about": "Part of a network of reactions for the thermal atomic layer deposition of TaN on itself. The slab was cut from the crystal at rev-vdW-DF2's lattice (a = 5.210, c = 2.913 Å), and is 9.2 Å thick, with its lowest 58% of atoms held and N outermost. In rev-vdW-DF2 it had the lowest surface energy of 12 endings with the film's own formula, of 4 low-index faces that aren't polar, each in its smallest cell. In rev-vdW-DF2's tests of this slab with Cl, CO and an adatom, a finer k-mesh than the energies' moved an energy of adsorption by up to 0.02 eV (0.7%), a wider cell (where the site was the same) by 0.006 eV (0.3%), and more held layers by 0.03 eV (1.1%), where the percentages are of those energies' mean size. Vibrations are taken on a rigid slab, so by the reduced mass the stretch of a bond to one of its N, other than H's, can be a quarter or more too low. The film is taken to be this form of the crystal, though it may grow in another, or be amorphous.", "method": "Plane-wave PAW DFT in our DFT code. rev-vdW-DF2 made the structures and vibrations, from starts that learned potentials proposed, and r²SCAN+rVV10, optB88-vdW and RPBE are single points on those structures. optB88-vdW is close kin to rev-vdW-DF2, so their agreement shows little, and RPBE has no dispersion, so it binds large fragments too weakly. A star marks what is adsorbed. Each fragment is alone in its cell on a clean face, where a film that grows is crowded and rough. Energies are electronic, with no zero-point energy unless they say so. The slab is Ta48N48, with its lowest 56 atoms held, in a cell of 1.12 nm² by 25 Å, with a dipole correction. Its k-mesh is 2×2 shifted for structures and 3×3 shifted for energies, which are extrapolated from a Gaussian smearing of 0.2 eV. Each energy had a search for lower electronic states. rev-vdW-DF2's also tested for a magnet, and the other methods have spin only where it found one. Wavenumbers are with the slab held still, so by the reduced mass the stretch of a bond to one of its atoms is too low, by up to about half where that atom is much the lighter. Reactants and products are each at their lowest found, and apart, from runs that aren't among those timed here. Atoms count as bonded within 1.22 times the sum of their covalent radii plus 0.1 Å, and hollows of different stacking aren't told apart.", "search": "The learned potential PET-MAD began 36 scans and 80 guesses with the bonds half made, and refined the lowest, which it also tried at 24 other places. Another learned potential climbed from 32 copies of the lowest tops. DFT tried 2 of the lowest paths, and a lower one may exist. Moves between sites and conformers are taken to be faster than the step. One calculator jumped between all these structures, which is the likely cause of any warning on its trajectory's energy.", "known_errors": ["Against 15 barriers of small molecules on Ru, Rh, Ir and NiAl, derived from measurements (three are those of functionals that match molecular beams, one of them RPBE), the mean absolute error was 0.41 eV (46% of the mean size) in rev-vdW-DF2, 0.50 (55%) in r²SCAN+rVV10, 0.35 (39%) in optB88-vdW and 0.16 (18%) in RPBE. On average rev-vdW-DF2 put the 7 from the gas 0.56 eV (77%) too low, the 5 splittings on the surface 0.29 eV (31%) too low and the 3 recombinations 0.28 eV (22%) too high. In rev-vdW-DF2, 29 differences between them of over 0.2 eV (0.87 on average) were 58% off, and 86% had the right sign. So rev-vdW-DF2 missed our pass mark (0.2 eV and 25%, with differences under 50% off and 85% right in sign). RPBE met it. Trends between faces are barely tested. No measured case had a halogen, a precursor or a large ligand, or was on Mo or a silicide.", "A random 162 steps were searched again on PET-MAD alone, about three times as hard and from another seed. In rev-vdW-DF2 its top was over 0.1 eV lower (about 14% of a typical barrier) in 24, and that much higher in 11. Only 10 of the lower ones were converged saddles that lead to the products, and those were at most 0.5 eV lower.", "As a test of the program alone, VASP made r²SCAN+rVV10 single points on the same structures for 1099 steps of smaller fragments without spin. Its barriers differed from our DFT code's by a mean 0.004 eV (0.6% of their mean size), and by at most 0.03."], "outcome": "The top is a saddle that was converged on DFT's forces, with a negative curvature along its mode. DFT relaxations from its two sides gave the structures before and after it. Those could stop at 0.05 eV/Å, so either may be a shelf and no true minimum.", "top_above_the_reactants_eV": {"r²SCAN+rVV10": 2.13, "optB88-vdW": 2.07, "RPBE": 2.12}, "rates": {"about": "By transition-state theory, at kT/h over the highest in free energy of the top and the two sides, with no tunnelling, diffusion or count of equivalent paths. Where two fragments meet, a constant is per site, and is to be multiplied by both coverages. The adsorbate's atoms vibrate harmonically on a rigid slab, with imaginary modes and those under 50 cm⁻¹ raised to that, which understates the entropy of what is loosely bound.", "°C": [200, 300, 400], "forward": {"rev-vdW-DF2_zero_point_change_to_the_top_eV": -0.08, "rev-vdW-DF2_prefactor_over_the_top_at_300_°C_per_s": "1.3e+12", "log10_rate_constant_per_s": {"rev-vdW-DF2": [-8.6, -5.0, -2.5], "r²SCAN+rVV10": [-9.8, -5.9, -3.2], "optB88-vdW": [-9.2, -5.4, -2.8], "RPBE": [-9.7, -5.9, -3.2], "range": [1.2, 0.9, 0.7], "range_without_RPBE": [1.2, 0.9, 0.7]}}}, "in_rev-vdW-DF2": {"apart": {"NH3*": "N to 1 Ta", "F*": "F to 1 Ta", "NH2*": "N to 2 Ta"}, "along_the_path": {"before": {"eV_against_the_top_on_the_structures_mesh": -1.43, "parting_N1–H2_Å": 1.03, "forming_H2–F5_Å": 1.86, "bonded": "N to 1 Ta; F to 1 Ta"}, "top": {"eV_against_the_top_on_the_structures_mesh": 0.0, "parting_N1–H2_Å": 1.75, "forming_H2–F5_Å": 0.97, "bonded": "N to 2 Ta; F to 1 Ta"}, "after": {"eV_against_the_top_on_the_structures_mesh": -0.03, "parting_N1–H2_Å": 1.97, "forming_H2–F5_Å": 0.95, "bonded": "N to 2 Ta"}}, "at_the_top": {"bonds_to_the_slab_Å": {"N1–Ta(s)": [2.24, 2.4], "F5–Ta(s)": [2.63]}, "own_bonds_Å": {"N1–H3": 1.03, "N1–H4": 1.02, "H2–F5": 0.97}, "bader_charge_e": -0.64, "bader_charges_e": {"N1": -1.3, "H2": 0.67, "H3": 0.38, "H4": 0.36, "F5": -0.74}, "work_function_eV": {"clean": 4.28, "with_it": 4.08}, "d_band_centre_of_the_bonded_atoms_when_clean_eV": 0.88, "largest_move_of_a_slab_atom_Å": 0.13, "wavenumbers_cm-1": "29 74 127 213 295 392 523 610 754 766 941 1472 3141 3275 3431", "structure_Å": "N1 0.00 0.00 0.96; H2 0.33 1.45 1.89; H3 -0.92 0.23 1.37; H4 0.48 -0.68 1.56; F5 0.61 2.38 1.89; Ta(s) -1.04 -1.23 -0.81; Ta(s) 1.13 1.32 -0.46"}}, "notes": ["HF* has no energy, as it relaxed to F* + H*."], "doubts": ["Some of these results are doubtful; see the notes after them."], "notes_on_the_results": {"doubts": ["On a rigid slab the saddle has no imaginary mode, so its lowest one is left out of the rates."]}, "run_times": ["a search for a fragment's poses with the learned potential PET-MAD (100 atoms): 153 s on 16 vCPUs (Intel Xeon).", "a search for a step's saddles with the learned potential PET-MAD (101 atoms): 5,187 s on 16 vCPUs (Intel Xeon).", "rev-vdW-DF2 search for a saddle and its ends in our DFT code, with the learned potential PET-MAD choosing the steps, 2 runs (101 atoms): 763 to 1,506 s each on 16 vCPUs (AMD EPYC, Intel Xeon).", "rev-vdW-DF2 relaxation of a slab in our DFT code (96 atoms): 72 s on 16 vCPUs (AMD EPYC).", "rev-vdW-DF2 single point on a slab in our DFT code, with a search for lower electronic states, 3 runs (96 to 101 atoms): 51 to 1,028 s each on 16 vCPUs (AMD EPYC, Intel Xeon).", "r²SCAN+rVV10 single point on a slab in our DFT code, with a search for lower electronic states, 2 runs (96 to 101 atoms): 241 to 514 s each on 16 vCPUs (AMD EPYC, Intel Xeon).", "optB88-vdW single point on a slab in our DFT code, with a search for lower electronic states, 2 runs (96 to 101 atoms): 78 to 197 s each on 16 vCPUs (AMD EPYC, Intel Xeon).", "RPBE single point on a slab in our DFT code, with a search for lower electronic states, 2 runs (96 to 101 atoms): 88 to 153 s each on 16 vCPUs (AMD EPYC, Intel Xeon).", "searches for saddles and their ends with a learned potential, and not DFT (101 atoms): 34 s on one shared H100.", "rev-vdW-DF2 force constants of an adsorbate by finite differences in our DFT code (101 atoms): 1,343 s on 16 vCPUs (Intel Xeon)."]}